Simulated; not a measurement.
{"formula": "Mg3ZnBr8", "space_group": "R-3m", "property": "relaxed structure and formation energy", "method": {"name": "r²SCAN+rVV10", "program": "dft", "known_error": "On layered crystals in our tests, it missed measured formation enthalpies by 0.08 eV per atom and volumes by 1.9% on average. Its competing phases and elements may have used any of our builds. Put on one zero, their energies agreed within 0.13 meV per atom in nine of ten, but about one magnetic run in fifty ended in another state."}, "notes": ["A learned potential took the relaxation's first steps, and DFT finished it. No distortion of lower symmetry was looked for, except any that an order of spins or orbitals brings, so the crystal may be unstable against one.", "The hull is built from a list of measured and predicted phases of these elements, in the same method. Most of those were relaxed by a learned potential and then loosely by DFT, which in a few left the potential's cell as it was.", "A label such as Br1 counts that element's sites, in the structure's order.", "The formation energy is relative to hcp Mg, hcp Zn and solid Br₂.", "Our list of phases has no other structure of this formula, so none was compared.", "The gap of a halide in r²SCAN+rVV10 is typically 25 to 35% too narrow, by our tests."], "structure": {"cell": {"a": 7.606, "c": 18.804}, "sites": [["Mg", "9d", 0.5, 0, 0.5], ["Zn", "3b", 0, 0, 0.5], ["Br", "6c", 0, 0, 0.2466], ["Br", "18h", 0.1643, 0.8357, 0.5793]], "relaxed_in": "r²SCAN+rVV10", "before_relaxation": {"source": "a calculated one from the Alexandria database", "space_group": "C2/m", "cell": {"a": 13.363, "b": 7.71, "c": 8.441, "beta": 122.45}, "sites": [["Mg", "2a", 0, 0, 0], ["Mg", "4e", 0.25, 0.25, 0], ["Zn", "2b", 0, 0.5, 0], ["Br", "4i", 0.2386, 0, 0.2124], ["Br", "4i", 0.2638, 0, 0.7889], ["Br", "8j", 0.0108, 0.253, 0.789]]}}, "values": {"formation_energy_eV_per_atom": -1.522, "energy_above_hull_meV_per_atom": 14, "cohesive_energy_eV_per_atom": 3.1, "band_gap_eV": 3.79, "gap_is_direct": true, "least_direct_gap_eV": 3.79, "density_g_per_cm3": 4.11, "volume_Å3_per_atom": 26.17, "magnetic_order": "none", "dimensions_of_bonding": 2, "is_polar": false, "nearest_neighbours_Å": {"Zn–Br": 2.63, "Mg–Br": 2.66}, "neighbours": {"Mg": "6 Br (2 at 2.66 and 4 at 2.67 Å) [MgBr₆ octahedron]", "Zn": "6 Br at 2.63 Å [ZnBr₆ octahedron]", "Br1": "3 Mg at 2.66 Å", "Br2": "1 Zn at 2.63 Å and 2 Mg at 2.67 Å"}, "shortest_distances_of_other_pairs_Å": {"Mg–Mg": 3.8, "Mg–Zn": 3.8}, "lowest_mixture_of_other_formulas": [{"formula": "MgBr2", "space_group": "P-3m1", "share_of_atoms": 0.75, "formation_energy_eV_per_atom": -1.71, "structure_is_from": "the Materials Project"}, {"formula": "ZnBr2", "space_group": "I4_1/acd", "share_of_atoms": 0.25, "formation_energy_eV_per_atom": -1.011, "structure_is_from": "the Materials Project"}], "energy_above_that_mixture_meV_per_atom": 14}, "notes_on_the_results": {"notes": ["The crystal's relaxation began in space group C2/m with 12 atoms in the primitive cell, and ended within 0.03 Å of the higher symmetry of space group R-3m.", "Through its 6 Br, Mg shares edges with 4 Mg and 2 Zn. Through its 6 Br, Zn shares edges with 6 Mg.", "The strongest bonds, judged by their lengths, form layers, and the shortest contact between those is Br–Br at 3.92 Å.", "No moments survive from a start with parallel spins.", "The band gap is direct, at Γ."]}, "run_times": {"relaxation_and_ground_state": ["The learned potential PET-MAD, first guess at the structure, which DFT may not use (12 atoms): 13 s on 4 vCPUs (Intel Xeon).", "r²SCAN+rVV10 single point (12 atoms, 3×3×3 k-mesh, spin-polarised): 29 s on 4 vCPUs (Intel Xeon).", "r²SCAN+rVV10 relaxation, 2 runs (12 atoms): 8 s (3×3×3 k-mesh, 6 steps) and 8 s (5×5×5 k-mesh, 2 steps) on 16 vCPUs (AMD EPYC).", "r²SCAN+rVV10 single point with band energies (12 atoms, 3×3×3 k-mesh, bands at 77 k-points): 9 s on 16 vCPUs (AMD EPYC).", "r²SCAN+rVV10 single point with band energies (12 atoms, 3×3×3 k-mesh, bands at 11 k-points): 9 s on 4 vCPUs (AMD EPYC).", "Together these used 10 vCPU-minutes."]}}